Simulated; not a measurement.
{"formula": "CsV3O6(TeO3)2", "space_group": "P6_3", "property": "spin–orbit splittings at the band edges", "method": {"name": "r²SCAN with spin–orbit coupling", "program": "dft", "known_error": "In our tests on 11 semiconductors with no atom heavier than tellurium, r²SCAN's split-off energies were typically 5% under the measured ones (in Carrier and Wei, arXiv:cond-mat/0403409), while its gaps are usually too narrow, and its spin splittings have had only one test against measurement (Sakano et al., arXiv:1205.3005)."}, "notes": ["The bands, and so the gap, were made self-consistent with spin–orbit coupling, with no atom moved.", "Coordinates of k are in the reciprocal axes of the conventional cell.", "The remaining notes are on the crystal's structure and ground state.", "In a chromate or an alkali metal's vanadate, the gap in r²SCAN can be too wide, as four were by 15 to 23% in our tests."], "structure": {"cell": {"a": 7.199, "c": 11.6}, "sites": [["Cs", "2b", "1/3", "2/3", 0.0046], ["V", "6c", 0.1241, 0.3342, 0.6791], ["Te", "2a", 0, 0, 0.4135], ["Te", "2b", "1/3", "2/3", 0.4374], ["O", "6c", 0.0824, 0.5377, 0.6991], ["O", "6c", 0.1174, 0.8688, 0.1482], ["O", "6c", 0.1213, 0.8576, 0.8324], ["O", "6c", 0.1902, 0.7882, 0.5138]], "relaxed_in": "r²SCAN", "starting_structure": "a calculated one from the Materials Project"}, "values": {"r²SCAN_gap_without_the_coupling_eV": 2.93, "r²SCAN_gap_with_the_coupling_eV": 2.91, "valence_top_at": "H", "conduction_bottom_at": "near k = (0.17, 0.25, 0)", "valence_spin_splitting_meV": 0, "conduction_spin_splitting_meV": 16}, "ground_state": {"method": "r²SCAN", "program": "dft", "energy_above_hull_meV_per_atom": 4, "magnetic_order": "none"}, "notes_on_the_results": {"notes": ["Without the coupling, neither edge is a threefold level that lies clear of the other bands, so no split-off energy is given.", "Spins at the valence edge: the band's two branches lie within 1 meV of each other. The edge is a valley away from the k-points at which time reversal makes them meet, so it has no linear coefficient.", "Spins at the conduction edge: the band's two branches lie 16 meV apart. The edge is a valley away from the k-points at which time reversal makes them meet, so it has no linear coefficient."]}, "run_times": {"this_property": ["r²SCAN+SOC single point with band energies (36 atoms, 32 k-points, with a search for the band edges over many further k-points): 2.2 min on 16 vCPUs (AMD EPYC)."]}}